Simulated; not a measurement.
{"formula": "Co2MnGe", "space_group": "Fm-3m", "property": "relaxed structure and ground state", "method": {"name": "r²SCAN+D3", "program": "dft", "in_general": "The crystal is relaxed with density functional theory in a plane-wave PAW code, using r²SCAN+D3, with spin. That is r²SCAN, a meta-GGA functional, with the D3(BJ) correction for dispersion forces. DFT starts from a learned potential's guess (PET-MAD or PET-OMat) where that lies near the starting structure, and from the starting structure too where the guess goes far. A few collinear magnetic orders are tried wherever a moment survives, and the relaxation keeps the starting symmetry unless such an order lowers it. All this is at 0 K, for perfectly ordered crystals, without zero-point energy, spin–orbit coupling or a Hubbard U. D3 adds an attraction between pairs of atoms, whose strength goes by their elements and their numbers of neighbours. It is used with Becke–Johnson damping and without its three-body term. D4 has one, but its pair terms differ too, since they depend on charges and have other fitted numbers. In the binding between layers, chains or molecules, that difference outweighed the triples in about half of 38 crystals that we compared. For some elements the pairs' strength can change abruptly with the number of neighbours, which put steps of up to 75 meV per atom in the energies of their measured crystals as we scaled the cells. Such steps turned up with Cr, Mn, Fe, Co, Ni, Ge, Mo, Tc, Ru, Pd, In, Sn, W, Re, Tl and Pb, though seldom with some of them.", "caveats": ["In our tests, without D3, r²SCAN made most magnetic metals' net moments too large, a few by over half. A weak moment can be several times too large, and even a large one may not be real.", "r²SCAN puts the magnetic metals Cr, Fe and Co too low in energy beside many of their compounds, so one that has been made can seem unstable, most of all where that element is among its competing phases. In our tests, the formation energies of CoSb, Co₂P, Zr₂Co, HfCo₂, FeGe, FeSi and Cr₃Si lay about 0.1 to 0.2 eV per atom above measured ones, but those of Pt's alloys with Cr or Fe (CrPt₃, FePt, FePt₃ and Fe₃Pt) lay about as far below."]}, "notes": ["r²SCAN puts the magnetic metals Cr, Fe and Co too low in energy beside many of their compounds, so one that has been made can seem unstable, most of all where that element is among its competing phases. In our tests, the formation energies of CoSb, Co₂P, Zr₂Co, HfCo₂, FeGe, FeSi and Cr₃Si lay about 0.1 to 0.2 eV per atom above measured ones, but those of Pt's alloys with Cr or Fe (CrPt₃, FePt, FePt₃ and Fe₃Pt) lay about as far below.", "In our tests, without D3, r²SCAN made most magnetic metals' net moments too large, a few by over half. A weak moment can be several times too large, and even a large one may not be real.", "The dispersion term of r²SCAN+D3 can change abruptly with an atom's number of neighbours. As we scaled measured crystals' cells, this put steps of up to 75 meV per atom in the energies of some with Mn, and of up to 15 meV per atom in the energies of some with Co, and of up to 5 meV per atom in the energies of some with Ge. We didn't check this crystal or its elements' references for such a step. One could make its cell and energy wrong."], "structure": {"cell": {"a": 5.66}, "sites": [["Co", "8c", 0.25, 0.25, 0.25], ["Mn", "4a", 0, 0, 0], ["Ge", "4b", 0.5, 0.5, 0.5]], "relaxed_in": "r²SCAN+D3", "starting_structure": "a calculated one from the Materials Project", "before_relaxation": {"space_group": "Fm-3m", "cell": {"a": 5.686}, "sites": [["Co", "8c", 0.25, 0.25, 0.25], ["Mn", "4a", 0, 0, 0], ["Ge", "4b", 0.5, 0.5, 0.5]]}}, "values": {"volume_Å3_per_atom": 11.33, "density_g_per_cm3": 8.99, "formation_energy_eV_per_atom": -0.308, "band_gap_eV": 0.0, "magnetic_order": "ferromagnetic", "net_spin_moment_μB_per_formula_unit": 5.01, "largest_atomic_spin_moment_μB": 3.15}, "notes_on_the_results": {"notes": ["Relaxed Co₂MnGe: space group Fm-3m, 4 atoms in the primitive cell, 11.33 Å³ per atom, 8.99 g/cm³", "Neighbours: Co has 4 Ge at 2.45 Å, 4 Mn at 2.45 Å and 6 Co at 2.83 Å. Mn has 8 Co at 2.45 Å and 6 Ge at 2.83 Å. Ge has 8 Co at 2.45 Å and 6 Mn at 2.83 Å.", "Formation energy: −0.308 eV per atom, from ferromagnetic fcc Co (space group Fm-3m; r²SCAN+D3 puts this form 24 meV per atom lower than hcp Co), antiferromagnetic δ-Mn (space group Im-3m, not its usual form) and Ge (space group Fd-3m).", "Magnetism: ferromagnetic, with a net moment of 5.01 μB per formula unit (μ₀M = 1.289 T). The moments within atomic spheres, whose radii are about 0.4 of each atom's shortest bond and so grow with it, are Co 1.04, Mn 3.15, Ge −0.05 μB.", "This is the lowest state found from eight collinear starts. On the structure relaxed from parallel spins, rougher runs with fewer k-points give the states these energies in meV per Co or Mn atom, by the share of pairs that are opposed: parallel, 0; 1/4 of Co–Mn at 2.45 Å and 1/3 of Co–Co at 2.83 Å, +135; 1/4 of Co–Mn at 2.45 Å and half of Co–Co at 2.83 Å, +171. With each relaxed and with the full k-points, the best other state of short period lies 159 meV per Co or Mn atom higher. An order that turns over less often, as with two layers up and two down, or unevenly, as with one spin in four, lies closer to parallel spins, at +135 meV per Co or Mn atom in the rougher runs, but isn't counted as the best other state. The list leaves out further states, from +197 up.", "Band gap (r²SCAN+D3): none, so it is a metal. The density of states at the Fermi level, averaged over about 0.1 eV, is 0.30 per eV per atom. Its spin polarisation is 84%, in favour of the majority spin. It isn't a half-metal: the minority spin has a gap of 1.32 eV, but the Fermi level lies 0.09 eV below it."]}, "run_times": {"this_calculation": ["r²SCAN+D3 single point, 8 runs (spin-polarised): from 3 s (4 atoms, 1,024 k-points, light settings) to 42 s (8 atoms, 512 k-points, light settings) on 4 vCPUs, summing to 2.5 min.", "r²SCAN+D3 single point (16 atoms, 256 k-points, spin-polarised, light settings): 8 s on 16 vCPUs (AMD EPYC).", "r²SCAN+D3 relaxation (4 atoms, 9×9×9 k-mesh, spin-polarised, 4 steps): 4 s on 4 vCPUs (AMD EPYC).", "r²SCAN+D3 relaxation, 4 runs (spin-polarised): from 6 s (8 atoms, 500 k-points, 5 steps) to 15 s (8 atoms, 392 k-points, 10 steps) on 16 vCPUs (AMD EPYC), summing to 34 s.", "r²SCAN+D3 single point, 3 runs (spin-polarised, light settings): from 5 s (4 atoms, 9×9×9 k-mesh) to 88 s (8 atoms, 512 k-points) on 4 vCPUs (AMD EPYC), summing to 1.8 min.", "r²SCAN+D3 single point with band energies, 2 runs (4 atoms, 17×17×17 k-mesh, spin-polarised): 8 s (bands at 145 k-points) and 33 s (bands at 5 k-points) on 4 vCPUs.", "s-dftd3, D3 dispersion energies at several volumes (4 atoms): 2 s on 4 vCPUs (AMD EPYC).", "Together these used 32 vCPU-minutes."]}}